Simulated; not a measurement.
{"formula": "LaPdAu3", "space_group": "P2_1/m", "property": "orbital make-up of the electronic states", "method": {"name": "r²SCAN, with Löwdin's projections of the states", "program": "our DFT code", "known_error": "In our tests on 61 crystals, our DFT code and VASP agreed within 0.05 eV on a centre and 1 point on a share nine times in ten, but another choice of orbitals often changes a share by 10 to 60% of itself, and typically moves a centre by 0.1 eV, or by 0.3 for an early metal's d and 0.7 for a metal's p."}, "notes": ["Our DFT code projects the states on free atoms' orbitals, made orthogonal by Löwdin's method, and our own script averages over energy, so counts and shares are approximate.", "A shell's centre is the mean energy of the middle 80% of its filled states, over all its element's atoms, and its marks are the means around their 10% and 90% points. Its count includes its share of the bonds, so a formally empty shell has one too.", "Energies are from the Fermi level, and states are counted down to −12 eV, or −17 for La 5d. A shell may have gaps between its marks, so its centre is a mean and needn't be a level. Weight in a distant band can pull a mark far out, and the centre too.", "Densities of states are of both spins, and are converged to about 5%, except beside narrow peaks and in dips. Those at the Fermi level are averaged over about 0.1 eV, so beside a steep edge they take in its tail.", "The rest of the states lies in shells that aren't named, such as most elements' outer s, or in no orbital, as between the atoms. Most metals' empty p shells aren't projected on, so their neighbours' counts and shares take in part of that weight.", "The d shell of La is wide enough to take in part of the neighbours' states, so its weight in the filled states and at the Fermi level can be too high.", "The f shell of La is empty in the free atom, so its count is mixed in from other states, and its weight in the filled states and at the Fermi level depends much on the projection.", "These states are calculated without spin–orbit coupling, which would split Au 5d."], "structure": {"cell": {"a": 5.466, "b": 5.558, "c": 7.253, "beta": 109.44}, "sites": [["La", "2e", 0.2385, 0.25, 0.1673], ["Pd", "2e", 0.6316, 0.25, 0.9589], ["Au", "2e", 0.6755, 0.25, 0.6013], ["Au", "4f", 0.1944, 0.0062, 0.6937]], "relaxed_in": "r²SCAN", "starting_structure": "a calculated one from the Alexandria database"}, "values": {"filled_shells": {"La 5d": {"electrons_per_atom": 2.1, "centre_eV": -3.11, "lower_mark_eV": -6.0, "upper_mark_eV": -0.4}, "La 4f": {"electrons_per_atom": 0.2, "centre_eV": -2.71, "lower_mark_eV": -5.3, "upper_mark_eV": -0.4}, "Pd 4d": {"electrons_per_atom": 9.3, "centre_eV": -2.92, "lower_mark_eV": -5.0, "upper_mark_eV": -1.7}, "Au 5d": {"electrons_per_atom": 9.7, "centre_eV": -4.51, "lower_mark_eV": -6.0, "upper_mark_eV": -2.7}}, "states_at_the_fermi_level_per_eV_per_atom": 0.36, "mean_states_per_eV_per_atom_in_ranges_from_the_fermi_level": {"−1.5 to 0 eV": 0.35, "−0.3 to 0 eV": 0.31, "0 to 0.3 eV": 0.41, "0 to 1.5 eV": 0.45}, "shares_at_the_fermi_level_percent": {"La 5d": 39, "Au 5d": 11, "Pd 4d": 7, "La 4f": 4, "the rest": 39}, "states_at_the_fermi_level_per_eV_per_atom_of_its_element": {"La 5d": 0.7, "La 4f": 0.065, "Pd 4d": 0.12, "Au 5d": 0.062}}, "ground_state": {"method": "r²SCAN", "program": "our DFT code", "energy_above_hull_meV_per_atom": 99, "magnetic_order": "none"}, "notes_on_the_results": {"notes": ["Within 1.5 eV of the Fermi level the density of states, per eV and atom and averaged over about 0.1 eV, is highest (0.58) at +0.45 eV. Within 1.5 eV of the Fermi level it is lowest (0.29) at −1.05 eV."]}, "run_times": {"this_property": ["Our DFT code, r²SCAN single point with density of states (10 atoms, 245 k-points, 1,560-point k-mesh for the density of states): 56 s on 16 vCPUs (Intel Xeon)."]}}